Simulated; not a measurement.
{"formula": "EuZn2P2", "space_group": "P-3m1", "property": "the elastic constants, and the bulk, shear and Young's moduli, in a hybrid", "method": {"name": "small strains in a hybrid, starting from the crystal as relaxed in PBE0", "program": "dft", "run_in": "PBE0", "as_run": ["The DFT code strained the relaxed crystal in PBE0. Its stresses aren't corrected for its coarse k-mesh, since we make no such correction for a magnetic insulator."], "in_general": "The crystal is strained slightly along each independent direction, in the hybrid that relaxed it and its own magnetic order. Each cell's atoms are relaxed on a coarse k-mesh, and r²SCAN's change of stress on a fine one corrects for that, except in a magnetic or correlated insulator, or where a strain nearly closes r²SCAN's gap. The moduli are Hill's means at 0 K. The DFT code relaxes the crystal and each strained cell's atoms, and gives the stresses. Our own scripts combine them and fit the constants."}, "notes": ["The DFT code strained the relaxed crystal in PBE0. Its stresses aren't corrected for its coarse k-mesh, since we make no such correction for a magnetic insulator."], "structure": {"cell": {"a": 4.086, "c": 7.004}, "sites": [["Eu", "1a", 0, 0, 0], ["Zn", "2d", "1/3", "2/3", 0.3691], ["P", "2d", "1/3", "2/3", 0.7295]], "relaxed_in": "PBE0", "starting_structure": "a calculated one from the Materials Project"}, "values": {"bulk_modulus_in_GPa": 69, "shear_modulus_in_GPa": 49, "Young's_modulus_in_GPa": 119}, "notes_on_the_results": {"notes": ["Elastic constants in GPa (atoms relaxed under strains of about 1%, x along a and y in the plane of a and b): C₁₁ = 148, C₁₂ = 33.7, C₁₃ = 34.2, C₃₃ = 123, C₄₄ = 43.6, C₁₄ = 8.2.", "A polycrystal, by Hill's mean: bulk modulus 69.1 GPa, shear modulus 49.1 GPa, Young's modulus 119 GPa, Poisson's ratio 0.21."]}, "run_times": {"this_calculation": ["PBE0 relaxation in a fixed cell for the elastic constants, 5 runs (5 atoms, 144 k-points, spin-polarised): from 38 s to 47 s (both of those: 3 steps) on 16 vCPUs (AMD EPYC), summing to 3.5 min."]}}